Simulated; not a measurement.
{"formula": "Ca4CuAl3", "space_group": "Pmm2", "property": "Bader charges", "method": {"name": "r²SCAN, with Bader's analysis of the density", "program": "our DFT code", "known_error": "In our tests on over 100 crystals, our DFT code's and VASP's mean charges of an element differed by 0.01 e in the median, and by about 0.3 e at most, in perchlorates, where our DFT code's match a calculation with all the electrons."}, "notes": ["Sites are numbered by element in the order of the structure's list, and are given only where an element's atoms differ by 0.05 e or more.", "A Bader charge is not an oxidation state: in a salt it's usually smaller, and in an alloy it also counts how the atoms share the space.", "Our own script averages the atoms' charges, and gives any maximum of the density on a bond between two like atoms of a non-metal or metalloid to those atoms.", "Electrons between the atoms, as in an electride, count as an atom's unless the density has a maximum there."], "values": {"mean_charges_e": {"Ca": 1.32, "Cu": -1.88, "Al": -1.13}, "charges_of_unlike_sites_e": {"Al1": -0.64, "Al2": -1.33, "Al3": -1.41}, "mean_basin_volumes_Å3": {"Ca": 16.8, "Cu": 37.2, "Al": 37.4}}, "structure": {"cell": {"a": 4.216, "b": 4.448, "c": 11.553}, "sites": [["Ca", "1a", 0, 0, 0], ["Ca", "1b", 0, 0.5, 0.3012], ["Ca", "1c", 0.5, 0, 0.5117], ["Ca", "1d", 0.5, 0.5, 0.7961], ["Cu", "1a", 0, 0, 0.6976], ["Al", "1b", 0, 0.5, 0.5994], ["Al", "1c", 0.5, 0, 0.2169], ["Al", "1d", 0.5, 0.5, 0.0847]], "relaxed_in": "r²SCAN", "starting_structure": "a calculated one from the Alexandria database"}, "ground_state": {"method": "r²SCAN", "program": "our DFT code", "energy_above_hull_meV_per_atom": 65, "magnetic_order": "none"}, "run_times": {"this_property": ["Our DFT code, r²SCAN single point with Bader charges (8 atoms, 384 k-points): 32 s on 4 vCPUs (AMD EPYC)."]}}